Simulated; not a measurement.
{"formula": "KAg2SbS4", "space_group": "I-42m", "property": "the gap and the moments in a hybrid functional", "method": {"name": "a hybrid functional, starting from the crystal as relaxed in r²SCAN+rVV10", "program": "dft", "settings": {"hybrid": "r2SCAN0"}, "run_in": "r²SCAN0", "as_run": ["The DFT code calculated the crystal as relaxed in r²SCAN+rVV10, with no atom moved, in r²SCAN0, which has 25% exact exchange at every range, with the rest of exchange and correlation from r²SCAN."], "in_general": "Bands and any moments are made self-consistent in the hybrid from the ground state's magnetic order, with atoms held and without spin–orbit coupling. The less a crystal screens, the more exact exchange it needs. In our tests against 125 nonmagnetic solids' measured gaps, HSE06 was mostly nearer where PBE0 gave under 5 eV, which averaged 0.5 too wide. PBE0 was nearer above. Beyond 6.5 eV both fell short. The DFT code gives the levels and the moments, and our own scripts find the band edges among them."}, "notes": ["The DFT code calculated the crystal as relaxed in r²SCAN+rVV10, with no atom moved, in r²SCAN0, which has 25% exact exchange at every range, with the rest of exchange and correlation from r²SCAN."], "values": {"band_gap_by_r²SCAN0_in_eV": 2.19}, "structure": {"cell": {"a": 6.865, "c": 8.349}, "sites": [["K", "2a", 0, 0, 0], ["Ag", "4d", 0, 0.5, 0.25], ["Sb", "2b", 0, 0, 0.5], ["S", "8i", 0.1996, 0.1996, 0.3409]], "relaxed_in": "r²SCAN+rVV10", "starting_structure": "a measured one from the Crystallography Open Database"}, "notes_on_the_results": {"notes": ["Band gap (r²SCAN0): 2.19 eV, indirect, from the zone-boundary point k = (0, 0, 1) to Γ. The least direct gap is 2.95 eV, at the zone-boundary point k = (0, 0, 1). r²SCAN+rVV10's own gap is 0.59 eV, and its least direct gap is 1.34 eV. Here k is in the reciprocal axes of the conventional cell."]}, "run_times": {"this_calculation": ["r²SCAN0 single point (8 atoms, 5×5×5 k-mesh): 23 s on 16 vCPUs (AMD EPYC).", "r²SCAN0 single point with band energies (8 atoms, 5×5×5 k-mesh, bands at 2 k-points): 38 s on 16 vCPUs (AMD EPYC).", "Together these used 16 vCPU-minutes."]}}